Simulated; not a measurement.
{"formula": "ScHf2Sn2", "space_group": "P4/mbm", "property": "relaxed structure and formation energy", "method": {"name": "r²SCAN", "program": "dft", "known_error": "On alloys and other crystals with few anions or none in our tests, it missed measured formation enthalpies by 0.05 eV per atom and volumes by 1.5% on average. Its competing phases and elements may have used any of our builds. Put on one zero, their energies agreed within 0.13 meV per atom in nine of ten, but about one magnetic run in fifty ended in another state."}, "notes": ["A learned potential took the relaxation's first steps, and DFT finished it. No distortion of lower symmetry was looked for, except any that an order of spins or orbitals brings, so the crystal may be unstable against one.", "The values with spin–orbit coupling rest on a further run, with no atom moved and the spins started along c. All the others leave it out.", "The hull is built from a list of measured and predicted phases of these elements, in the same method. Most of those were relaxed by a learned potential and then loosely by DFT, which in a few left the potential's cell as it was.", "In our tests the cohesive energies of 22 transition metals missed by 0.4 eV per atom on average, and a compound carries its elements' errors in proportion.", "The states at the Fermi level are averaged over about 0.1 eV.", "The formation energy is relative to hcp Sc (ferromagnetic in r²SCAN, unlike the real metal; the moments lower that metal by about 40 meV per Sc atom), hcp Hf and grey Sn.", "Our list of phases has no other structure of this formula, so none was compared.", "r²SCAN puts grey tin, the reference for Sn, about 0.1 eV per atom too far below white tin, the metal (against the real difference in Mehl et al., arXiv:2010.07168). So a metal's formation energy can be about 0.1 eV too high for each Sn atom, as our fit to measured intermetallics also finds, with a wide scatter. That changes its energy above the hull only where elemental Sn is a competing phase."], "caution": "Some of these results are doubtful; see the notes after them.", "values": {"formation_energy_eV_per_atom": -0.406, "energy_above_hull_meV_per_atom": 135, "cohesive_energy_eV_per_atom": 5.06, "band_gap_eV": 0.0, "states_at_fermi_level_per_eV_per_atom": 0.72, "unenhanced_sommerfeld_coefficient_mJ_per_K2_per_mol_of_atoms": 1.69, "density_g_per_cm3": 9.42, "volume_Å3_per_atom": 22.55, "magnetic_order": "ferromagnetic", "kind_of_order_is_decided_in_this_method": false, "net_moment_μB_per_formula_unit": 0.63, "formation_energy_with_spin_orbit_eV_per_atom": -0.408, "band_gap_with_spin_orbit_eV": 0.0, "states_at_fermi_level_with_spin_orbit_per_eV_per_atom": 0.77, "dimensions_of_bonding": 3, "is_polar": false, "nearest_neighbours_Å": {"Hf–Sn": 2.9, "Sc–Sn": 2.94}, "neighbours": {"Sc": "4 Sn at 2.94 Å and 8 Hf at 3.46 Å", "Hf": "6 Sn (2 at 2.90 and 4 at 3.01 Å), 4 Sc at 3.46 Å and 1 Hf at 3.47 Å", "Sn": "6 Hf (2 at 2.90 and 4 at 3.01 Å), 2 Sc at 2.94 Å and 1 Sn at 3.00 Å"}, "shortest_distances_of_other_pairs_Å": {"Sc–Sc": 3.9}, "lowest_mixture_of_other_formulas": [{"formula": "Hf5Sn3", "space_group": "P6_3/mcm", "share_of_atoms": 0.64, "formation_energy_eV_per_atom": -0.433, "structure_is_from": "the Materials Project"}, {"formula": "Sc6Sn5", "space_group": "Ibam", "share_of_atoms": 0.314, "formation_energy_eV_per_atom": -0.729, "structure_is_from": "the Materials Project"}, {"formula": "Sc5Sn3", "space_group": "P6_3/mcm", "share_of_atoms": 0.046, "formation_energy_eV_per_atom": -0.753, "structure_is_from": "the Materials Project"}], "energy_above_that_mixture_meV_per_atom": 135}, "structure": {"cell": {"a": 7.599, "c": 3.904}, "sites": [["Sc", "2a", 0, 0, 0], ["Hf", "4h", 0.1612, 0.6612, 0.5], ["Sn", "4g", 0.3606, 0.8606, 0]], "relaxed_in": "r²SCAN", "before_relaxation": {"source": "a calculated one from the Alexandria database", "space_group": "P4/mbm", "cell": {"a": 7.631, "c": 3.905}, "sites": [["Sc", "2a", 0, 0, 0], ["Hf", "4h", 0.1615, 0.6615, 0.5], ["Sn", "4g", 0.3608, 0.8608, 0]]}}, "notes_on_the_results": {"notes": ["The magnetic order is undecided, since the lowest states are too close to rank with confidence. DFT often gives a metal weak moments that the real one lacks, so this one's may not be real."]}, "run_times": {"relaxation_and_ground_state": ["The learned potential PET-MAD, first guess at the structure, which DFT may not use (10 atoms): 13 s on 4 vCPUs (Intel Xeon).", "r²SCAN single point, 7 runs (10 atoms): from 16 s (160 k-points, light settings) to 37 s (400 k-points) on 4 vCPUs (Intel Xeon), summing to 3.4 min.", "r²SCAN single point, 4 runs (spin-polarised): from 18 s (20 atoms, 96 k-points, light settings) to 56 s (20 atoms, 80 k-points, light settings) on 16 vCPUs (Intel Xeon), summing to 2.6 min.", "r²SCAN relaxation (10 atoms, 180 k-points, spin-polarised, 5 steps): 34 s on 16 vCPUs (Intel Xeon).", "r²SCAN single point with band energies (10 atoms, 400 k-points, bands at 119 k-points, spin-polarised): 32 s on 16 vCPUs (Intel Xeon).", "r²SCAN single point with density of states (10 atoms, 108 k-points, 864-point k-mesh for the density of states, spin-polarised): 18 s on 16 vCPUs (Intel Xeon).", "r²SCAN+SOC single point with density of states (10 atoms, 108 k-points, 864-point k-mesh for the density of states): 72 s on 16 vCPUs (Intel Xeon).", "Together these used 97 vCPU-minutes."]}}